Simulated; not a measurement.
{"formula": "K2PbGeBr6", "space_group": "R3", "property": "effective masses", "method": {"name": "r²SCAN+rVV10 without spin–orbit coupling or phonons, as the bare bands' conductivity masses, averaged over each edge's carriers at 300 K", "program": "The DFT code and BoltzTraP2 26.3.1", "known_error": "Without spin–orbit coupling, masses in compounds of Tl, Pb, Bi, Po or At can be far off, and in our tests on two lead chalcogenides were about four times the measured ones or more."}, "notes": ["A carrier's mass is the harmonic mean over directions.", "The distance to the next band is the least at one k-point, among the states within 0.1 eV of the edge.", "Spin–orbit coupling on its heavy atoms can change the masses markedly.", "The remaining notes are on the crystal's structure and ground state.", "Without spin–orbit coupling, the gap in r²SCAN+rVV10 of a halide of Tl or Pb is typically about 10% too narrow.", "With spin–orbit coupling a gap in r²SCAN+rVV10 is usually too narrow, so it needn't be nearer the real one than the gap without."], "values": {"electron_mass_mₑ": 0.59, "electron_masses_by_direction_mₑ": {"in the ab plane": 0.64, "along c": 0.52}, "electron_density_of_states_mass_mₑ": 1.3, "effective_density_of_conduction_states_at_300_K_per_cm3": 3.6e+19, "conduction_bottom_at": "Γ", "distance_to_the_next_conduction_band_eV": 0.0, "hole_mass_mₑ": 0.28, "hole_masses_by_direction_mₑ": {"in the ab plane": 0.27, "along c": 0.31}, "hole_density_of_states_mass_mₑ": 0.27, "effective_density_of_valence_states_at_300_K_per_cm3": 3.5e+18, "valence_top_at": "Γ", "distance_to_the_next_valence_band_eV": 1.48}, "structure": {"cell": {"a": 7.859, "c": 19.363}, "sites": [["K", "3a", 0, 0, 0], ["K", "3a", 0, 0, 0.4979], ["Pb", "3a", 0, 0, 0.2185], ["Ge", "3a", 0, 0, 0.7166], ["Br", "9b", 0.0035, 0.4055, 0.4594], ["Br", "9b", 0.0811, 0.7227, 0.2974]], "relaxed_in": "r²SCAN+rVV10", "starting_structure": "a calculated one from the Alexandria database"}, "ground_state": {"method": "r²SCAN+rVV10", "program": "dft", "energy_above_hull_meV_per_atom": 51, "magnetic_order": "none"}, "notes_on_the_results": {"notes": ["Two bands meet at the conduction bottom, to within 5 meV."]}, "run_times": {"this_property": ["r²SCAN+rVV10 single point with band energies (10 atoms, 3×3×3 k-mesh, bands at 30 k-points): 17 s on 4 vCPUs (Intel Xeon).", "r²SCAN+rVV10 single point with band energies, 5 runs (10 atoms, 3×3×3 k-mesh): from 14 s to 24 s (both of those: bands at 320 k-points) on 16 vCPUs, summing to 84 s.", "BoltzTraP2, band interpolation and Boltzmann transport (10 atoms, 4 bands, 736 irreducible k-points): 24 s on 4 vCPUs (Intel Xeon).", "Together these used 25 vCPU-minutes."]}}